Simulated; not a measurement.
{"material": "amorphous SiO₂/largely crystalline HfO₂ with an oxide layer of 50% In and 50% La, at 10.9×10¹⁴ cations/cm²", "family": "thinner and thicker dipole layers between amorphous silica and largely crystalline hafnia", "design": {"dopant": "In", "codopant": "La", "share": 50, "cations": 12}, "added_cations_1e14_per_cm2": {"In": 5.44, "La": 5.44}, "method": "Learned potentials made this structure. NEP89 quenched the two films, and PET-MAD relaxed them, and then, with every mass set to 25 u, melted the middle of the stack at 5000 K, held it at 3200 K for 4.5 ps, cooled it to 1400 K in 9 ps and then to 100 K, and relaxed it. r²SCAN at 500 eV (PAW, Γ point, dipole correction) then relaxed it for up to 12 steps, towards 0.12 eV/Å. Atoms tagged 0 stayed where the potentials put them, and those tagged 2 moved as one body. The undoped stacks' and crystalline oxides' values were calculated beforehand in the DFT code, with the same PAW files. A threshold shift is the vacuum step of a blank, which is the same stack with a layer of HfO₂, less this stack's. The blank's layer has as many cations as this one. What HSE06 adds to the blank is taken from a blank with eight. No cell was tested for whether bonds still join the silica to the hafnia.", "check_against_measurements": "At this dose the method failed its check. With La, Al and Y, mean shifts from the blank were 0.37 V off, where predicting no shift gives 0.29, though the three came out in the measured order. From the stack with no layer, which wasn't the check's zero, they were 0.20 V off. The measured values were interpolated or scaled from other doses, and the other elements and quantities are unchecked at this one. No measured shift was compared for In. Measured with La alone, in other stacks: −55 mV for each 10¹⁴/cm² (Suarez-Segovia et al., IEEE Electron Device Letters), and −0.35 V from a cap of unknown dose (Sato et al., VLSI Symposium 2008).", "limits": "There is no silicon channel, gate metal or fixed charge, and the layer was put at the interface by hand. The potentials have no explicit long-range electrostatics. PET-MAD's energies favour large dipoles more than r²SCAN's do, so it probably exaggerates differences between layers. The slab's free faces can set its gap. The melt's height is fixed by an assumed volume for each oxide, which the added thickness mostly repeats.", "note": "This is one small glass. Its step scatters from glass to glass by 0.6 to 1.2 V, depending on the layer, so only the mean of many is a prediction. A state's shares are as the DFT code divides it among the atoms, and another division would give other shares.", "zero_of_the_shifts": "The blank only adds HfO₂ to HfO₂, which should shift nothing, yet its vacuum step lies 0.41 ± 0.05 V from that of the stack with no layer, for an unknown cause. So the zero of these shifts is unsure by about that much, and those from the blank were mostly more negative than the measured ones.", "threshold_shift_of_all_cells_V": {"mean": -0.712, "standard_error": 0.066, "cells": 126, "mean_from_the_stack_with_no_layer": -0.309}, "r2SCAN": {"vacuum_step_hafnia_less_silica_eV": -1.264, "slab_gap_eV": 3.774, "highest_filled_state_shares": {"Si": 0.0, "O": 0.95, "Hf": 0.05, "La": 0.0, "In": 0.0}, "lowest_empty_state_shares": {"Si": 0.03, "O": 0.56, "Hf": 0.06, "La": 0.09, "In": 0.25}, "threshold_shift_V": -0.189, "largest_force_left_eV_per_angstrom": 0.075, "dopants": {"In": {"effective_coordination_number": 4.84, "oxygen_bond_angstrom": 2.118, "share_of_its_oxygens_on_Si": 0.56, "share_of_its_oxygens_on_Hf": 0.37}, "La": {"effective_coordination_number": 6.31, "oxygen_bond_angstrom": 2.49, "share_of_its_oxygens_on_Si": 0.34, "share_of_its_oxygens_on_Hf": 0.59}}, "Si_O_Si_bridges": 40, "oxygens_on_one_Si": 16, "O_O_bonds": 0}, "structure_from_the_learned_potentials": {"cell_angstrom": [10.5, 10.5, 31.0], "elements": "Si O Si O O O O O O Si O O Si O O O Si O O O Si O O O Si O O O O O Si O Si Si Si Si Si Si O O O O O Si Si O O O Si O O Si O Si Si O O Si O Si O O O O Si O O O O O Si O O O O Hf O O O O Hf O O Hf O Hf Hf O O O O O Hf O Hf O Hf O Hf Hf Hf O Hf O Hf O Hf O Hf O O Hf O O Hf O Hf O O O O O O Hf Hf Hf Hf O O O O Hf O O O O O O O O O Hf O O O O La O O In O O In La In O La O O O In O La O O O La In O La O O O In", "tags": "110101100111101110000000111110101111000111001001001010011001101110010001122221121222121211112112111212122211222112112211121112211222222211112212111111111111111111111111111111", "positions_angstrom": [[8.132, 5.157, 13.739], [4.19, 3.524, 14.595], [9.562, 9.841, 6.667], [0.184, 7.038, 11.07], [8.583, 8.67, 6.059], [10.397, 2.194, 11.81], [1.367, 4.398, 12.203], [3.155, 3.699, 8.222], [9.185, 4.072, 5.962], [4.121, 5.651, 11.636], [3.172, 0.65, 9.7], [10.459, 9.24, 12.508], [7.844, 8.141, 9.849], [2.905, 9.26, 7.954], [4.016, 8.705, 10.225], [5.981, 2.135, 13.031], [2.85, 9.618, 9.544], [1.441, 1.63, 7.657], [7.373, 2.01, 6.141], [2.531, 6.176, 7.672], [7.741, 3.559, 6.593], [5.068, 5.57, 7.951], [2.299, 7.861, 5.731], [6.284, 1.317, 8.413], [0.135, 9.201, 14.136], [1.524, 3.009, 9.995], [6.662, 8.8, 10.769], [5.327, 3.34, 9.653], [8.278, 1.032, 12.908], [8.574, 0.166, 7.683], [5.174, 8.381, 11.289], [7.752, 3.458, 8.248], [4.617, 9.107, 14.317], [6.72, 2.658, 9.276], [4.584, 2.988, 13.11], [7.46, 2.318, 12.332], [7.122, 0.737, 7.156], [2.515, 6.272, 6.054], [0.587, 4.054, 7.677], [6.732, 5.684, 14.298], [3.429, 2.088, 12.461], [3.435, 5.453, 10.143], [2.121, 0.061, 5.753], [1.067, 1.28, 6.088], [9.414, 6.005, 11.07], [4.037, 5.784, 5.577], [10.129, 0.573, 5.754], [1.409, 9.225, 10.229], [3.575, 5.255, 8.506], [0.416, 9.106, 7.178], [8.909, 6.056, 12.615], [7.108, 8.424, 6.757], [8.076, 3.653, 13.052], [5.492, 5.781, 6.391], [1.964, 9.177, 6.628], [8.2, 6.59, 10.192], [4.76, 9.099, 12.7], [1.657, 3.068, 8.394], [7.347, 8.009, 8.317], [0.491, 3.536, 11.21], [9.215, 8.988, 10.144], [6.373, 9.893, 6.598], [3.331, 6.057, 13.0], [9.852, 4.534, 10.566], [0.095, 8.674, 10.976], [0.985, 2.749, 5.379], [1.237, 5.369, 5.506], [7.458, 2.347, 10.714], [6.233, 7.219, 6.125], [6.572, 4.59, 6.065], [0.334, 4.105, 6.076], [3.354, 9.817, 15.051], [0.372, 10.32, 20.485], [2.426, 8.202, 23.8], [0.663, 3.269, 25.615], [4.175, 7.089, 24.087], [5.921, 5.682, 23.601], [4.522, 1.455, 16.923], [4.233, 1.29, 21.906], [7.68, 0.462, 25.552], [6.191, 1.474, 17.784], [4.171, 3.273, 25.614], [0.67, 0.46, 25.558], [4.169, 1.838, 24.089], [7.228, 3.163, 17.541], [0.675, 7.086, 24.094], [7.705, 8.131, 20.287], [7.667, 3.272, 25.611], [5.809, 9.159, 20.408], [5.303, 5.671, 16.96], [0.7, 1.761, 22.088], [9.281, 5.131, 14.89], [9.418, 4.421, 25.188], [1.084, 7.964, 14.575], [5.852, 5.643, 21.492], [2.414, 0.425, 23.604], [9.499, 0.983, 21.328], [1.343, 4.243, 20.716], [2.119, 0.405, 21.341], [2.417, 4.421, 25.189], [6.159, 0.402, 21.464], [5.919, 2.953, 23.793], [4.172, 8.047, 19.82], [4.168, 5.712, 25.555], [0.665, 1.835, 24.086], [4.182, 8.521, 25.615], [0.965, 2.972, 19.092], [0.834, 3.192, 14.943], [5.92, 4.422, 25.183], [7.675, 8.521, 25.613], [5.926, 8.205, 23.792], [9.78, 6.747, 18.157], [7.601, 1.733, 21.987], [9.418, 5.681, 23.608], [2.436, 5.701, 21.471], [8.354, 8.409, 18.336], [9.428, 9.674, 25.184], [9.429, 8.203, 23.8], [4.221, 6.981, 21.801], [8.943, 1.54, 15.521], [8.094, 9.92, 21.054], [0.68, 8.518, 25.621], [2.973, 6.303, 19.509], [6.634, 4.868, 18.438], [3.441, 5.261, 17.827], [7.671, 1.837, 24.082], [5.928, 9.671, 25.184], [2.705, 5.968, 16.045], [0.488, 1.698, 17.55], [5.923, 0.429, 23.601], [7.666, 5.714, 25.56], [7.675, 7.088, 24.088], [4.172, 0.462, 25.557], [2.416, 2.949, 23.803], [9.424, 0.428, 23.597], [2.412, 5.677, 23.605], [4.22, 4.403, 21.583], [2.968, 9.302, 20.603], [0.783, 6.634, 21.982], [2.447, 1.774, 19.878], [0.669, 5.71, 25.565], [2.427, 9.671, 25.189], [7.469, 6.918, 21.946], [9.417, 2.956, 23.795], [4.859, 4.26, 12.102], [4.6, 7.634, 15.037], [9.561, 4.908, 21.323], [6.037, 6.746, 19.589], [6.034, 9.603, 14.94], [10.254, 1.804, 13.766], [0.623, 8.096, 17.395], [9.183, 9.134, 14.955], [4.682, 5.587, 14.723], [1.146, 5.53, 14.06], [4.215, 2.754, 20.356], [7.155, 4.533, 20.409], [6.364, 7.95, 16.798], [5.273, 6.775, 11.449], [4.098, 8.209, 17.8], [2.387, 3.623, 17.695], [7.692, 0.151, 14.674], [4.804, 4.038, 18.83], [9.771, 10.208, 17.251], [9.322, 6.824, 20.055], [5.823, 1.432, 19.748], [0.738, 0.144, 14.659], [9.424, 3.551, 16.532], [3.748, 2.362, 10.448], [10.457, 4.824, 18.35], [2.565, 1.804, 15.855], [8.053, 5.949, 17.427], [7.307, 0.007, 17.098], [9.665, 2.502, 20.006], [2.514, 8.127, 16.212]]}, "structure_after_r2SCAN": {"cell_angstrom": [10.5, 10.5, 31.0], "elements": "Si O Si O O O O O O Si O O Si O O O Si O O O Si O O O Si O O O O O Si O Si Si Si Si Si Si O O O O O Si Si O O O Si O O Si O Si Si O O Si O Si O O O O Si O O O O O Si O O O O Hf O O O O Hf O O Hf O Hf Hf O O O O O Hf O Hf O Hf O Hf Hf Hf O Hf O Hf O Hf O Hf O O Hf O O Hf O Hf O O O O O O Hf Hf Hf Hf O O O O Hf O O O O O O O O O Hf O O O O La O O In O O In La In O La O O O In O La O O O La In O La O O O In", "tags": "110101100111101110000000111110101111000111001001001010011001101110010001122221121222121211112112111212122211222112112211121112211222222211112212111111111111111111111111111111", "positions_angstrom": [[8.338, 5.144, 13.682], [4.437, 3.498, 14.546], [9.562, 9.841, 6.667], [0.275, 7.024, 10.843], [8.583, 8.67, 6.059], [10.403, 2.231, 11.761], [1.417, 4.434, 12.088], [3.155, 3.699, 8.222], [9.185, 4.072, 5.962], [4.272, 5.623, 11.582], [3.328, 0.61, 9.711], [10.559, 9.124, 12.433], [7.888, 8.155, 9.829], [2.905, 9.26, 7.954], [4.046, 8.616, 10.154], [6.088, 2.045, 12.937], [2.916, 9.607, 9.53], [1.441, 1.63, 7.657], [7.373, 2.01, 6.141], [2.531, 6.176, 7.672], [7.741, 3.559, 6.593], [5.068, 5.57, 7.951], [2.299, 7.861, 5.731], [6.284, 1.317, 8.413], [0.374, 9.091, 14.033], [1.551, 2.961, 9.982], [6.708, 8.844, 10.718], [5.362, 3.34, 9.66], [8.422, 1.025, 12.878], [8.574, 0.166, 7.683], [5.233, 8.366, 11.202], [7.752, 3.458, 8.248], [4.826, 9.054, 14.204], [6.745, 2.645, 9.278], [4.76, 2.979, 13.042], [7.582, 2.285, 12.289], [7.122, 0.737, 7.156], [2.515, 6.272, 6.054], [0.587, 4.054, 7.677], [7.011, 5.843, 14.279], [3.513, 2.163, 12.45], [3.495, 5.418, 10.143], [2.121, 0.061, 5.753], [1.067, 1.28, 6.088], [9.509, 6.007, 10.98], [4.037, 5.784, 5.577], [10.129, 0.573, 5.754], [1.457, 9.289, 10.19], [3.575, 5.255, 8.506], [0.416, 9.106, 7.178], [9.145, 6.027, 12.564], [7.108, 8.424, 6.757], [8.09, 3.675, 12.99], [5.492, 5.781, 6.391], [1.964, 9.177, 6.628], [8.227, 6.611, 10.214], [4.795, 9.09, 12.592], [1.657, 3.068, 8.394], [7.347, 8.009, 8.317], [0.51, 3.555, 11.147], [9.263, 9.002, 10.089], [6.373, 9.893, 6.598], [3.484, 5.995, 12.945], [9.892, 4.528, 10.451], [0.16, 8.654, 10.875], [0.985, 2.749, 5.379], [1.237, 5.369, 5.506], [7.544, 2.317, 10.67], [6.233, 7.219, 6.125], [6.572, 4.59, 6.065], [0.334, 4.105, 6.076], [3.624, 9.795, 15.0], [0.813, 10.195, 20.122], [2.906, 7.938, 23.573], [1.143, 3.004, 25.388], [4.655, 6.824, 23.86], [6.401, 5.418, 23.374], [4.89, 1.367, 16.665], [4.679, 1.063, 21.692], [8.159, 0.198, 25.325], [6.521, 1.32, 17.564], [4.651, 3.008, 25.386], [1.15, 0.196, 25.331], [4.649, 1.573, 23.862], [7.578, 2.991, 17.338], [1.155, 6.821, 23.866], [8.1, 7.927, 20.069], [8.147, 3.007, 25.384], [6.222, 8.944, 20.285], [5.63, 5.546, 16.786], [1.17, 1.505, 21.856], [9.51, 4.997, 14.794], [9.898, 4.157, 24.961], [1.361, 7.885, 14.46], [6.306, 5.431, 21.282], [2.894, 0.161, 23.376], [9.951, 0.781, 21.09], [1.845, 3.991, 20.521], [2.572, 0.176, 21.089], [2.897, 4.156, 24.961], [6.616, 0.199, 21.242], [6.399, 2.689, 23.566], [4.61, 7.857, 19.613], [4.648, 5.448, 25.328], [1.145, 1.571, 23.859], [4.662, 8.256, 25.388], [1.421, 2.727, 18.922], [1.104, 3.096, 14.817], [6.4, 4.158, 24.955], [8.155, 8.257, 25.386], [6.406, 7.941, 23.565], [10.176, 6.593, 17.987], [8.067, 1.514, 21.764], [9.898, 5.417, 23.38], [2.912, 5.472, 21.257], [8.701, 8.198, 18.113], [9.908, 9.409, 24.957], [9.909, 7.939, 23.573], [4.684, 6.747, 21.598], [9.265, 1.41, 15.457], [8.544, 9.734, 20.761], [1.16, 8.254, 25.394], [3.398, 6.127, 19.302], [6.985, 4.698, 18.22], [3.784, 5.058, 17.643], [8.151, 1.573, 23.855], [6.408, 9.406, 24.956], [2.974, 5.872, 15.964], [0.89, 1.497, 17.373], [6.403, 0.164, 23.374], [8.146, 5.45, 25.333], [8.155, 6.824, 23.86], [4.652, 0.198, 25.33], [2.896, 2.685, 23.576], [9.904, 0.164, 23.37], [2.892, 5.413, 23.378], [4.688, 4.181, 21.393], [3.348, 9.013, 20.464], [1.253, 6.386, 21.757], [2.93, 1.529, 19.624], [1.149, 5.446, 25.338], [2.907, 9.407, 24.962], [7.941, 6.68, 21.721], [9.897, 2.691, 23.568], [5.078, 4.276, 12.08], [4.761, 7.575, 14.904], [10.022, 4.739, 21.048], [6.446, 6.557, 19.392], [6.329, 9.414, 14.696], [10.479, 1.704, 13.678], [0.98, 8.0, 17.262], [9.452, 9.016, 14.895], [4.932, 5.542, 14.582], [1.352, 5.446, 14.015], [4.659, 2.549, 20.162], [7.57, 4.332, 20.158], [6.773, 7.752, 16.493], [5.394, 6.765, 11.374], [4.53, 8.154, 17.634], [2.73, 3.428, 17.498], [7.958, 0.053, 14.628], [5.17, 3.835, 18.618], [10.117, 10.065, 17.169], [9.79, 6.725, 19.874], [6.229, 1.208, 19.53], [1.004, 0.042, 14.477], [9.78, 3.419, 16.453], [3.762, 2.371, 10.417], [10.877, 4.69, 18.248], [2.858, 1.662, 15.661], [8.469, 5.718, 17.283], [7.59, -0.195, 16.895], [10.082, 2.344, 19.813], [2.847, 8.03, 16.115]]}, "run_times": ["melt and quench of 2 cells with the learned potential PET-MAD, 64 runs (174 atoms): 2,218 to 4,965 s each on 4 vCPUs (AMD EPYC, Intel Xeon).", "r²SCAN relaxation, 128 runs (174 atoms): 149 to 1,180 s each on 16 vCPUs (AMD EPYC, Intel Xeon).", "HSE06 single point, 4 runs (174 atoms): 470 to 795 s each on 16 vCPUs (AMD EPYC, Intel Xeon)."]}